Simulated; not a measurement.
{"formula": "K2HgMnCl6", "space_group": "P-1", "property": "electric field gradients and quadrupole couplings", "method": {"name": "r²SCAN+U+rVV10 (U = 1.7 eV on Mn)", "program": "dft", "known_error": "These runs use the DFT code's usual PAW data, as the ground state did."}, "notes": ["The gradients are for atoms at rest. Vzz is the tensor's principal value of largest size. A coupling is the size of eQVzz/h, for the isotope's tabulated quadrupole moment Q (Stone, IAEA, INDC(NDS)-0833, 2021). A site's number counts its element's sites in the structure's order.", "Spin–orbit coupling is left out, which can move the gradients at and beside Hg. In our tests it moved some heavy elements' by next to nothing, and Bi's in Bi₂Se₃ by over half.", "We haven't compared a gradient at Hg with measurement, so the known error doesn't cover it.", "The gradients are those of the magnetic state, whose order, uneven filling of the orbitals or slight distortion can give a site a gradient or an asymmetry that the structure's symmetry forbids. Where it makes a site's atoms differ, the largest is given. An NQR line leaves out the hyperfine field of that order, which would split it.", "The remaining notes are on the crystal's structure and ground state.", "In our tests on five chlorides and bromides, the gap in r²SCAN with a U was up to 1.5 eV too narrow.", "r²SCAN+U+rVV10 can choose the wrong magnetic order, or give one to a crystal that really has none."], "structure": {"cell": {"a": 6.996, "b": 7.189, "c": 7.052, "alpha": 118.73, "beta": 90.27, "gamma": 119.07}, "sites": [["K", "2i", 0.2556, 0.499, 0.7389], ["Hg", "1a", 0, 0, 0], ["Mn", "1f", 0.5, 0, 0.5], ["Cl", "2i", 0.1916, 0.0023, 0.6793], ["Cl", "2i", 0.3037, 0.9654, 0.173], ["Cl", "2i", 0.2767, 0.5185, 0.2841]], "relaxed_in": "r²SCAN+U+rVV10 (U = 1.7 eV on Mn)", "starting_structure": "a calculated one from the Alexandria database"}, "values": {"sites": {"K": {"Vzz_1e21_V_per_m2": -1.13, "asymmetry": 0.13, "isotope": "39K", "quadrupole_coupling_size_MHz": 1.65, "highest_NQR_line_MHz": 0.827}, "Hg": {"Vzz_1e21_V_per_m2": 8.72, "asymmetry": 0.29, "Vzz_axis": "towards a neighbouring Cl", "isotope": "201Hg", "quadrupole_coupling_size_MHz": 81.6, "highest_NQR_line_MHz": 41.4}, "Mn": {"Vzz_1e21_V_per_m2": -0.4, "asymmetry": 0.22, "isotope": "55Mn", "quadrupole_coupling_size_MHz": 3.19, "highest_NQR_line_MHz": 0.947}, "Cl1": {"Vzz_1e21_V_per_m2": 12.2, "asymmetry": 0.01, "isotope": "35Cl", "quadrupole_coupling_size_MHz": 24.1, "highest_NQR_line_MHz": 12.0}, "Cl2": {"Vzz_1e21_V_per_m2": 12.6, "asymmetry": 0.08, "isotope": "35Cl", "quadrupole_coupling_size_MHz": 25.0, "highest_NQR_line_MHz": 12.5}, "Cl3": {"Vzz_1e21_V_per_m2": 10.8, "asymmetry": 0.01, "isotope": "35Cl", "quadrupole_coupling_size_MHz": 21.2, "highest_NQR_line_MHz": 10.6}}}, "ground_state": {"method": "r²SCAN+U+rVV10", "program": "dft", "energy_above_hull_meV_per_atom": 31, "magnetic_order": "antiferromagnetic"}, "run_times": {"this_property": ["r²SCAN+U+rVV10 single point with electric field gradients (20 atoms, 90 k-points, spin-polarised): 51 s on 16 vCPUs (Intel Xeon)."]}}